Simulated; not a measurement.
{"formula": "MoMn2", "space_group": "P6_3/mmc", "property": "magnetic moments under pressure", "method": {"name": "r²SCAN, from cells of slightly less and more volume with the shape and atoms relaxed, at 0 K", "program": "dft", "known_error": "In our tests of r²SCAN on three strongly magnetic metals, the net moment's fall with pressure was within 12% of the measured one in two of them, but three times too small in YFe₂, and in 29 crystals whose d ln m/d ln V was 1 or more, another meta-GGA found no magnetic order in half, and typically differed by a factor of two in the rest."}, "notes": ["r²SCAN can give V, Cr or Mn moments that are too large, or that the real metal lacks, and may then make it far too soft. In one test, on ten metals in which a third or more of the atoms were of those elements and had at least 1 μB, three bulk moduli were 24 to 43% below the measured ones, and the rest within 18%.", "The remaining notes are on the crystal's structure and ground state.", "r²SCAN can give a metal moments that are too large, or that the real one lacks, and can choose the wrong order."], "caution": "The crystal's structure or ground state is in some doubt; see the notes after the results.", "values": {"log_moment_slope_with_log_volume": 2.34, "hydrostatic_bulk_modulus_GPa": 103}, "structure": {"cell": {"a": 4.901, "c": 7.805}, "sites": [["Mo", "4f", "1/3", "2/3", 0.0742], ["Mn", "2a", 0, 0, 0], ["Mn", "6h", 0.8269, 0.6538, 0.25]], "relaxed_in": "r²SCAN", "starting_structure": "a calculated one from the Open Quantum Materials Database"}, "ground_state": {"method": "r²SCAN", "program": "dft", "energy_above_hull_meV_per_atom": 99, "magnetic_order": "antiferromagnetic"}, "notes_on_the_results": {"notes": ["With 2% less and more volume (steps of 0.02 in ln V), and the shape and atoms relaxed, in the same magnetic order, the pressure changes by +2.16 and −1.95 GPa, which is a bulk modulus of 103 GPa. Each 1% of volume changes a by 0.38% and c by 0.23%.", "The integral of the spin density's size, which is 2.08 μB per atom, changes by −4.84% when squeezed and by +4.52% when stretched, so d ln m/d ln V is 2.34.", "The remaining notes are on the crystal's structure and ground state.", "A non-collinear magnetic order, of which none was calculated, is likely to be lower.", "In its magnetic order, a distortion strains the crystal by up to 0.5% and shifts atoms by up to 0.05 Å, which is averaged out in the structure that is given."]}, "run_times": {"this_property": ["r²SCAN relaxation in a fixed cell, 6 runs (24 atoms, 280 k-points, spin-polarised): from 43 s (2 steps) to 99 s (6 steps) on 16 vCPUs (AMD EPYC), summing to 7.8 min."]}}